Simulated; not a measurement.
{"property": "how strain changes a hop's barrier", "host": "bixbyite Sc2O3", "formula": "Sc2O3", "defect": "an interstitial Ru", "symbol": "Ru_i", "charges": [2], "method": "Plane-wave PAW DFT, as the runs below name it.", "no_result": "The saddle search didn't converge in 20 steps: the largest force is 8.05e-02 eV/Å against 2.5e-02, and the curvature +0.871 eV/Å².", "run_times": ["r²SCAN relaxation and search for lower states of the perfect supercell, in the DFT code (160 atoms): 311 s on 8 vCPUs (AMD EPYC).", "r²SCAN relaxation and search for lower states, in the DFT code (161 atoms): 839 s on 8 vCPUs (AMD EPYC 9755).", "r²SCAN relaxations and searches for lower states under strain of the perfect supercell, in the DFT code, 4 runs (160 atoms): 551 to 1,121 s each on 8 vCPUs (AMD EPYC).", "r²SCAN relaxations and searches for lower states under strain, in the DFT code (161 atoms): 5,895 s on 8 vCPUs (AMD EPYC 9755).", "r²SCAN saddle search and search for lower states, in the DFT code, 2 runs (161 atoms): 7,401 to 7,573 s each on 8 vCPUs (AMD EPYC 9755)."]}